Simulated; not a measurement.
{"material": "amorphous SiO₂/largely crystalline HfO₂ with an oxide layer of Th, at 3.6×10¹⁴ cations/cm²", "family": "thinner and thicker dipole layers between amorphous silica and largely crystalline hafnia", "design": {"dopant": "Th", "codopant": null, "share": 50, "cations": 4}, "added_cations_1e14_per_cm2": {"Th": 3.63}, "method": "Learned potentials made this structure. NEP89 quenched the two films, and PET-MAD relaxed them, and then, with every mass set to 25 u, melted the middle of the stack at 5000 K, held it at 3200 K for 4.5 ps, cooled it to 1400 K in 9 ps and then to 100 K, and relaxed it. r²SCAN at 500 eV (PAW, Γ point, dipole correction) then relaxed it for up to 12 steps, towards 0.12 eV/Å. Atoms tagged 0 stayed where the potentials put them, and those tagged 2 moved as one body. The undoped stacks' and crystalline oxides' values were calculated beforehand in the DFT code, with the same PAW files. A threshold shift is the vacuum step of a blank, which is the same stack with a layer of HfO₂, less this stack's. The blank's layer has as many cations as this one. What HSE06 adds to the blank is taken from a blank with eight. No cell was tested for whether bonds still join the silica to the hafnia.", "check_against_measurements": "At this dose the method failed its check. With La, Al and Y, mean shifts from the blank were 0.165 V off, where predicting no shift gives 0.166, though the three came out in the measured order. From the stack with no layer, which wasn't the check's zero, they were 0.05 V off. The measured values were interpolated or scaled from other doses, and the other elements and quantities are unchecked at this one. No measured shift was compared for Th.", "limits": "There is no silicon channel, gate metal or fixed charge, and the layer was put at the interface by hand. The potentials have no explicit long-range electrostatics. PET-MAD's energies favour large dipoles more than r²SCAN's do, so it probably exaggerates differences between layers. The slab's free faces can set its gap. The melt's height is fixed by an assumed volume for each oxide, which the added thickness mostly repeats.", "note": "This is one small glass. Its step scatters from glass to glass by 0.6 to 1.2 V, depending on the layer, so only the mean of many is a prediction. A state's shares are as the DFT code divides it among the atoms, and another division would give other shares.", "zero_of_the_shifts": "The blank only adds HfO₂ to HfO₂, which should shift nothing, yet its vacuum step lies 0.21 ± 0.05 V from that of the stack with no layer, for an unknown cause. So the zero of these shifts is unsure by about that much, and those from the blank were mostly more negative than the measured ones.", "threshold_shift_of_all_cells_V": {"mean": -0.391, "standard_error": 0.071, "cells": 128, "mean_from_the_stack_with_no_layer": -0.178}, "r2SCAN": {"vacuum_step_hafnia_less_silica_eV": -2.027, "slab_gap_eV": 3.918, "highest_filled_state_shares": {"O": 0.95, "Si": 0.01, "Hf": 0.03, "Th": 0.01}, "lowest_empty_state_shares": {"O": 0.39, "Si": 0.0, "Hf": 0.6, "Th": 0.0}, "threshold_shift_V": 0.142, "largest_force_left_eV_per_angstrom": 0.102, "dopants": {"Th": {"effective_coordination_number": 5.75, "oxygen_bond_angstrom": 2.342, "share_of_its_oxygens_on_Si": 0.52, "share_of_its_oxygens_on_Hf": 0.76}}, "Si_O_Si_bridges": 39, "oxygens_on_one_Si": 20, "O_O_bonds": 0}, "structure_from_the_learned_potentials": {"cell_angstrom": [10.5, 10.5, 29.0], "elements": "O O Si O Si Si Si O O O O Si O O O O O O O Si O Si O Si O Si Si O O Si O Si O O O O O Si O O Si O Si Si O O Si O O O O Si Si O O O Si O Si O O O O O O O O Si O Si Si O Hf O O Hf O Hf O O Hf O Hf O O O O O Hf Hf O O Hf O O O O Hf O O Hf O O O O O O O Hf Hf O O O O Hf O Hf O Hf Hf O O Hf Hf Hf O O Hf O O Hf O Hf O O O O Hf O Hf O O O O O O O O O Th O Th O O Th Th", "tags": "011100011011011010010101011011011011110001000101111110110001100010011101221111111222212112211211212112111122122121222221122211212222211122112121111111111111", "positions_angstrom": [[1.367, 3.552, 9.353], [1.44, 5.339, 11.526], [7.692, 6.041, 10.714], [3.587, 4.778, 10.268], [2.68, 0.043, 7.558], [1.785, 3.06, 7.857], [7.221, 2.867, 6.242], [4.44, 0.285, 12.273], [9.106, 10.186, 11.047], [1.906, 1.447, 7.79], [8.117, 7.628, 10.862], [3.917, 9.289, 12.416], [5.672, 4.278, 8.945], [9.957, 5.954, 17.996], [4.967, 8.297, 13.151], [3.459, 10.0, 8.904], [0.733, 0.482, 17.005], [0.466, 3.497, 6.932], [2.461, 7.602, 8.884], [8.547, 3.396, 12.297], [6.526, 1.433, 5.841], [1.246, 8.488, 13.681], [8.234, 2.994, 7.594], [7.853, 9.252, 10.748], [9.153, 5.465, 6.864], [2.011, 5.619, 13.035], [7.087, 0.717, 16.875], [6.089, 9.77, 7.075], [6.886, 9.498, 12.02], [6.535, 8.604, 13.343], [8.081, 5.749, 9.183], [0.161, 9.844, 11.13], [6.87, 9.543, 14.609], [5.876, 3.805, 6.455], [7.894, 3.476, 13.839], [0.289, 8.868, 12.428], [6.072, 5.896, 10.943], [2.155, 4.154, 10.652], [10.291, 7.312, 8.177], [7.688, 7.738, 7.653], [4.943, 3.433, 7.766], [7.122, 7.157, 13.829], [8.811, 6.591, 7.985], [9.366, 3.856, 6.712], [3.839, 0.305, 6.41], [3.614, 8.511, 11.027], [5.399, 0.698, 6.807], [2.243, 2.89, 11.674], [10.208, 3.506, 15.359], [2.636, 9.243, 13.396], [10.124, 2.975, 12.23], [1.189, 3.16, 14.871], [5.182, 4.566, 10.492], [5.242, 8.067, 8.865], [8.392, 4.916, 11.665], [1.719, 4.386, 14.0], [3.756, 8.474, 9.436], [8.5, 3.417, 5.323], [6.584, 8.789, 8.242], [4.984, 3.276, 14.41], [1.253, 6.877, 13.696], [1.533, 9.385, 7.262], [3.312, 3.668, 7.555], [7.314, 9.8, 9.291], [6.988, 9.636, 17.287], [0.505, 9.265, 9.654], [5.182, 1.82, 7.997], [9.992, 3.282, 19.862], [7.668, 2.192, 11.716], [0.988, 2.082, 12.307], [1.046, 8.33, 8.441], [0.946, 0.701, 11.482], [8.38, 9.938, 22.143], [4.882, 0.873, 23.67], [0.823, 2.111, 19.833], [2.416, 10.302, 16.382], [9.058, 7.537, 15.908], [7.799, 5.429, 18.391], [10.302, 8.485, 18.437], [6.153, 1.491, 17.957], [2.892, 1.685, 19.736], [10.128, 5.806, 21.862], [1.376, 4.687, 22.147], [3.13, 0.55, 21.859], [3.129, 5.797, 21.852], [8.7, 2.077, 19.871], [10.13, 0.555, 21.85], [7.592, 4.605, 16.535], [1.29, 4.288, 17.888], [6.63, 7.273, 23.244], [1.378, 0.872, 23.671], [8.165, 9.866, 19.958], [3.848, 6.67, 17.056], [1.376, 3.314, 23.621], [3.72, 0.881, 15.387], [3.276, 0.796, 17.986], [4.875, 3.315, 23.625], [8.395, 3.026, 15.782], [3.128, 3.271, 21.665], [5.197, 7.296, 15.704], [6.619, 2.387, 19.738], [8.377, 6.126, 23.677], [2.738, 8.534, 17.381], [4.807, 1.841, 20.236], [1.631, 7.232, 19.914], [1.747, 10.15, 19.977], [10.129, 8.528, 21.664], [6.629, 8.527, 21.66], [6.8, 8.536, 19.45], [10.13, 7.276, 23.249], [4.879, 6.124, 23.666], [6.356, 4.164, 18.987], [10.13, 3.279, 21.663], [0.796, 4.657, 19.945], [3.13, 7.27, 23.24], [3.129, 8.523, 21.656], [10.131, 2.022, 23.245], [6.631, 0.554, 21.853], [6.63, 2.02, 23.248], [3.079, 8.516, 19.515], [4.303, 6.975, 18.901], [8.381, 0.872, 23.671], [1.379, 9.937, 22.142], [3.13, 2.02, 23.249], [10.244, 6.757, 19.855], [4.411, 4.913, 16.299], [8.379, 8.567, 23.617], [0.28, 7.532, 16.796], [4.879, 8.565, 23.614], [8.381, 3.314, 23.619], [4.879, 4.682, 22.146], [6.63, 5.802, 21.855], [8.38, 4.689, 22.149], [1.246, 1.835, 13.908], [8.797, 4.573, 20.067], [8.169, 7.05, 19.887], [1.382, 8.566, 23.615], [4.881, 9.936, 22.143], [4.953, 9.396, 19.985], [7.158, 8.011, 15.96], [1.382, 6.125, 23.672], [6.842, 7.14, 17.826], [6.624, 3.275, 21.668], [2.959, 3.416, 18.6], [10.027, 3.342, 18.134], [1.828, 6.038, 16.917], [3.602, 5.851, 13.093], [0.999, 8.874, 15.251], [5.363, 3.569, 11.739], [10.083, 0.346, 18.824], [2.027, 3.092, 16.247], [5.91, 1.754, 13.034], [6.699, 1.577, 15.515], [8.611, 1.261, 17.002], [4.357, 2.605, 16.618], [5.411, 5.421, 14.158]]}, "structure_after_r2SCAN": {"cell_angstrom": [10.5, 10.5, 29.0], "elements": "O O Si O Si Si Si O O O O Si O O O O O O O Si O Si O Si O Si Si O O Si O Si O O O O O Si O O Si O Si Si O O Si O O O O Si Si O O O Si O Si O O O O O O O O Si O Si Si O Hf O O Hf O Hf O O Hf O Hf O O O O O Hf Hf O O Hf O O O O Hf O O Hf O O O O O O O Hf Hf O O O O Hf O Hf O Hf Hf O O Hf Hf Hf O O Hf O O Hf O Hf O O O O Hf O Hf O O O O O O O O O Th O Th O O Th Th", "tags": "011100011011011010010101011011011011110001000101111110110001100010011101221111111222212112211211212112111122122121222221122211212222211122112121111111111111", "positions_angstrom": [[1.367, 3.552, 9.353], [1.403, 5.417, 11.451], [7.694, 6.092, 10.703], [3.578, 4.851, 10.226], [2.68, 0.043, 7.558], [1.785, 3.06, 7.857], [7.221, 2.867, 6.242], [4.452, 0.343, 12.198], [9.119, 10.257, 11.0], [1.906, 1.447, 7.79], [8.134, 7.672, 10.85], [3.927, 9.354, 12.369], [5.672, 4.278, 8.945], [9.969, 6.146, 17.888], [4.992, 8.353, 13.075], [3.459, 10.0, 8.904], [0.803, 0.69, 16.903], [0.466, 3.497, 6.932], [2.461, 7.602, 8.884], [8.556, 3.447, 12.252], [6.526, 1.433, 5.841], [1.255, 8.593, 13.644], [8.234, 2.994, 7.594], [7.883, 9.296, 10.731], [9.153, 5.465, 6.864], [1.98, 5.74, 12.95], [7.141, 0.876, 16.82], [6.089, 9.77, 7.075], [6.906, 9.597, 11.977], [6.538, 8.73, 13.297], [8.081, 5.749, 9.183], [0.172, 9.919, 11.094], [6.807, 9.715, 14.543], [5.876, 3.805, 6.455], [7.97, 3.532, 13.802], [0.287, 8.982, 12.415], [6.067, 5.96, 10.916], [2.15, 4.219, 10.622], [10.291, 7.312, 8.177], [7.688, 7.738, 7.653], [4.943, 3.433, 7.766], [7.16, 7.309, 13.796], [8.811, 6.591, 7.985], [9.366, 3.856, 6.712], [3.839, 0.305, 6.41], [3.586, 8.535, 11.018], [5.399, 0.698, 6.807], [2.265, 2.97, 11.656], [10.249, 3.672, 15.307], [2.662, 9.319, 13.37], [10.13, 3.033, 12.131], [1.209, 3.282, 14.797], [5.169, 4.627, 10.472], [5.242, 8.067, 8.865], [8.385, 4.981, 11.664], [1.74, 4.487, 13.907], [3.756, 8.474, 9.436], [8.5, 3.417, 5.323], [6.584, 8.789, 8.242], [5.097, 3.432, 14.379], [1.222, 6.979, 13.657], [1.533, 9.385, 7.262], [3.312, 3.668, 7.555], [7.314, 9.8, 9.291], [7.011, 9.798, 17.222], [0.505, 9.265, 9.654], [5.182, 1.82, 7.997], [10.018, 3.504, 19.756], [7.645, 2.256, 11.686], [0.996, 2.155, 12.248], [1.046, 8.33, 8.441], [0.974, 0.775, 11.418], [8.423, 10.189, 22.029], [4.925, 1.125, 23.556], [0.862, 2.35, 19.709], [2.48, 10.502, 16.284], [9.042, 7.722, 15.843], [7.83, 5.629, 18.288], [10.353, 8.693, 18.316], [6.223, 1.668, 17.895], [2.937, 1.904, 19.621], [10.17, 6.057, 21.748], [1.418, 4.938, 22.033], [3.173, 0.801, 21.745], [3.171, 6.049, 21.738], [8.744, 2.301, 19.806], [10.173, 0.806, 21.737], [7.624, 4.789, 16.442], [1.312, 4.464, 17.778], [6.672, 7.525, 23.13], [1.42, 1.123, 23.558], [8.195, 10.108, 19.844], [3.871, 6.842, 16.983], [1.418, 3.566, 23.507], [3.791, 1.075, 15.281], [3.339, 1.008, 17.876], [4.917, 3.567, 23.511], [8.443, 3.189, 15.748], [3.17, 3.523, 21.551], [5.204, 7.458, 15.614], [6.667, 2.569, 19.666], [8.42, 6.377, 23.564], [2.841, 8.735, 17.274], [4.842, 2.047, 20.157], [1.648, 7.475, 19.877], [1.795, 10.385, 19.864], [10.171, 8.78, 21.55], [6.671, 8.778, 21.547], [6.841, 8.76, 19.346], [10.172, 7.527, 23.136], [4.922, 6.376, 23.552], [6.41, 4.331, 18.882], [10.173, 3.53, 21.55], [0.832, 4.884, 19.824], [3.172, 7.522, 23.126], [3.172, 8.775, 21.542], [10.173, 2.274, 23.131], [6.673, 0.806, 21.74], [6.673, 2.272, 23.135], [3.115, 8.712, 19.409], [4.283, 7.126, 18.845], [8.423, 1.124, 23.557], [1.422, 10.189, 22.029], [3.172, 2.272, 23.135], [10.275, 6.98, 19.74], [4.389, 5.096, 16.162], [8.421, 8.819, 23.503], [0.274, 7.698, 16.692], [4.921, 8.817, 23.5], [8.424, 3.565, 23.505], [4.921, 4.934, 22.032], [6.673, 6.053, 21.741], [8.422, 4.941, 22.035], [1.225, 1.935, 13.862], [8.84, 4.814, 19.964], [8.212, 7.28, 19.779], [1.424, 8.817, 23.502], [4.923, 10.188, 22.029], [4.99, 9.601, 19.871], [7.143, 8.172, 15.893], [1.424, 6.376, 23.559], [6.814, 7.31, 17.752], [6.667, 3.527, 21.554], [3.005, 3.63, 18.495], [10.015, 3.558, 18.026], [1.852, 6.226, 16.852], [3.56, 6.007, 12.963], [1.011, 9.025, 15.194], [5.34, 3.664, 11.738], [10.148, 0.544, 18.735], [2.069, 3.245, 16.161], [5.904, 1.823, 13.027], [6.762, 1.722, 15.464], [8.672, 1.392, 16.948], [4.413, 2.813, 16.533], [5.381, 5.593, 14.026]]}, "run_times": ["melt and quench of 2 cells with the learned potential PET-MAD, 64 runs (156 atoms): 2,173 to 4,870 s each on 4 vCPUs (AMD EPYC, Intel Xeon).", "r²SCAN relaxation, 128 runs (156 atoms): 116 to 802 s each on 16 vCPUs (AMD EPYC, Intel Xeon).", "HSE06 single point, 4 runs (156 atoms): 356 to 681 s each on 16 vCPUs (AMD EPYC, Intel Xeon)."]}